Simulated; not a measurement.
{"formula": "Ba6NiPt", "space_group": "P-31c", "property": "electric field gradients and quadrupole couplings", "method": {"name": "r²SCAN", "program": "our DFT code", "known_error": "These runs use our DFT code's usual PAW data, as the ground state did."}, "notes": ["The gradients are for atoms at rest. Vzz is the tensor's principal value of largest size. A coupling is the size of eQVzz/h, for the isotope's tabulated quadrupole moment Q (Stone, IAEA, INDC(NDS)-0833, 2021).", "Spin–orbit coupling is left out, which can move the gradients at and beside Pt. In our tests it moved some heavy elements' by next to nothing, and Bi's in Bi₂Se₃ by over half.", "We haven't compared a gradient at Pt with measurement, so the known error doesn't cover it.", "The remaining notes are on the crystal's structure and ground state.", "r²SCAN can give a metal moments that are too large, or that the real one lacks, and can choose the wrong order."], "caution": "Some of these results are doubtful; see the notes after them.", "structure": {"cell": {"a": 7.806, "c": 14.857}, "sites": [["Ba", "12i", 0.0144, 0.3338, 0.1243], ["Ni", "2b", 0, 0, 0], ["Pt", "2c", "1/3", "2/3", 0.25]], "relaxed_in": "r²SCAN", "starting_structure": "a calculated one from the Alexandria database"}, "values": {"sites": {"Ba": {"Vzz_1e21_V_per_m2": -7.7, "asymmetry": 0.34, "isotope": "137Ba", "quadrupole_coupling_size_MHz": 43.9, "highest_NQR_line_MHz": 22.4}, "Ni": {"Vzz_1e21_V_per_m2": -0.16, "asymmetry": 0.0, "isotope": "61Ni", "quadrupole_coupling_size_MHz": 0.619, "highest_NQR_line_MHz": 0.31}, "Pt": {"Vzz_1e21_V_per_m2": -1.05, "asymmetry": 0.0, "Vzz_axis": "along c"}}}, "ground_state": {"method": "r²SCAN", "program": "our DFT code", "energy_above_hull_meV_per_atom": null, "magnetic_order": "ferrimagnetic", "kind_of_order_is_decided_in_this_method": false}, "notes_on_the_results": {"notes": ["The gradient at Pt is what is left of large parts that cancel.", "The gradient at Ni is less sure than the known error says. In our repeats of gradients over 0.3 × 10²¹ V/m² that passed our other checks, our DFT code's and VASP's sizes differed by over a quarter at 17 of 48 sites of Ni, against 4% of the sites of most other elements.", "At Ba and Ni, a coarser mesh of k-points may change the gradient by up to a quarter, or by 0.04 × 10²¹ V/m² where it is small.", "The gradients are those of the magnetic state, whose order, uneven filling of the orbitals or slight distortion can give a site a gradient or an asymmetry that the structure's symmetry forbids. Where it makes a site's atoms differ, the largest is given. Vzz runs from −1.05 to +0.19 at Pt and from −0.16 to +0.14 at Ni. An NQR line leaves out the hyperfine field of that order, which would split it.", "The remaining notes are on the crystal's structure and ground state.", "The magnetic order is undecided, since the lowest states are too close to rank with confidence.", "In its magnetic order, a distortion shifts atoms by up to 0.02 Å, which is averaged out in the structure that is given.", "We don't give the energy above the hull, which is in doubt."]}, "run_times": {"this_property": ["Our DFT code, r²SCAN single point with electric field gradients (32 atoms, 98 k-points, spin-polarised): 8.9 min on 16 vCPUs (Intel Xeon).", "Our DFT code, r²SCAN single point with electric field gradients on a coarser k-mesh as a check (32 atoms, 48 k-points, spin-polarised): 4.7 min on 16 vCPUs (Intel Xeon).", "Together these used 3.6 vCPU-hours."]}}